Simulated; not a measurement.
{"property": "capture of carriers at a defect's level", "host": "α-Al₂O₃", "formula": "Al2O3", "space_group": "R-3c", "defect": "Ca on a site of Al next to Zn on a site of Al", "symbol": "Ca_Al–Zn_Al", "level": "(+2/+1)", "series": ["Capture at the levels of Ca_Al–Zn_Al in α-Al₂O₃", "Capture at the (+2/+1) level of Ca_Al in α-Al₂O₃, alone and with a neighbouring defect", "Capture at the (+2/+1) level of Zn_Al in α-Al₂O₃, alone and with a neighbouring defect"], "method": "Every value is calculated by DFT, and not measured, in our plane-wave PAW DFT code. Each is under its method's name: the screened hybrid HSE06; DD-r²SCAN, which is r²SCAN with a share of 1/ε∞ = 0.322 of unscreened exact exchange; the middle-range hybrid HISS; or plain r²SCAN, whose gap is too narrow. The cell has 190 sites, on r²SCAN's lattice, with one mean-value k-point and smooth cutoffs centred on 510 eV (HSE06 and HISS) and 540 eV (DD-r²SCAN and r²SCAN). Each charge's start came from a search of many sites, shapes and spins in r²SCAN and HSE06, on an earlier build. HSE06 relaxed those starts. To find two states that a downhill path joins, one charge's structure is then given the other charge and relaxed. Each method relaxed both states at those spins, and followed each along the line through the minima, with closed shells kept unpolarised. Lower electronic states were searched for at both minima's structures, and not at the other points. The points take a looser SCF tolerance than the default, which moved a test's energy by under 0.2 meV. Where the carrier leaves its orbital on the defect, the difference of the two curves is extended as a straight line. Levels have Kumagai and Oba's correction (Phys. Rev. B 89, 195205), and count from that method's own band edges. The ions beyond the cell are added, as a second vibration that a point charge displaces, to the relaxation energies, Huang–Rhys factors, light, barriers and cross-sections. Cross-sections follow Alkauskas, Yan and Van de Walle (Phys. Rev. B 90, 075202), on each method's anharmonic curves. All take HSE06's electron–phonon coupling with the bands within 26 meV of the edge, uncorrected for the cell's charge, and a point charge's Sommerfeld factor at HSE06's harmonic mean mass. That analysis is by our own code. There is no spin–orbit coupling, dispersion term, vibrational entropy or narrowing of the gap by vibrations.", "lab_check": {"result": "This kind missed most of the marks that were set before it was compared with measurements. Only its levels passed. The figures are HSE06's, mostly for Si, Ge and GaN, and no gate oxide or silicon nitride was checked.", "levels": "Passed in HSE06 and DD-r²SCAN, and missed in the other two. 55 of 57 were found, and missed by 0.13 eV on average (10% of the gap), and by up to 0.67. DD-r²SCAN's missed by 0.13, HISS's by 0.18 and r²SCAN's by 0.28. Differences within a host missed by 0.14 eV, which is 90% of their mean size, though those over 0.2 eV had the right sign in 93% of pairs. The only three in oxides (Ga₂O₃ and ZnO) were all about 0.4 eV too shallow (34 to 71% of their depth). HSE06's gaps of GaN and AlN are 8% too narrow, and the other hybrids' 5 to 16% too wide. Oxides' gaps may be further off.", "relaxation_energies": "Missed. 20 were too large by 0.17 eV on average (53% of the measured mean), as an offset and not a factor, and the other hybrids' were larger still. In GaN about 0.07 eV of that comes from how the measured ones are defined. Changes within a host were good to 28%, and those over 0.1 eV had the right sign in 96% of pairs. Ten phonon energies were 37% too low, largely as they leave out the ions beyond the cell.", "light": "Missed. All 16 energies were too low, by 0.45 eV on average (17%; DD-r²SCAN's missed by 12% and HISS's by 11%) and by up to 1.3 in ZnO, though changes over 0.2 eV within a host all had the right sign. Ten widths in GaN were within 11% on average, but their order was unreliable.", "cross_sections": "Missed badly. 30 of 44 got a value. The 16 that release under three times their relaxation energy were off by a median factor of 10, and by up to 10⁵. The other 14 were off by a median factor of about 6,000, and by up to 10¹⁰ or more, nearly all too low, as were all 7 at attractive centres.", "barriers": "Missed. The cross-sections' own had a value for only 11, which missed by 0.02 eV on average, or as much as their size. Of the 16 classical barriers on the curves, 8 were under 0.1 eV, and the rest were 0.12 to 2.3 eV. So a high barrier or a small cross-section here doesn't show that the real capture is slow."}, "known_error": "A random sample, of 69 levels of 25 defects, was repeated in HSE06 in a cell about twice as large, at one k-point. In gaps over 2 eV the levels moved by 0.3% of the gap on average, the relaxation energies by 1.5% of their mean and the barriers by 5% of theirs. In narrower gaps those were 1.3%, 7% and 27%, the last mostly in a few cases. Cross-sections typically moved under twofold, but at worst by over 10⁵ (in Ge). By the later, fuller set of those repeats, about one in nine distances between the minima, and one in seven Huang–Rhys factors, moved by 10% or more. Searching 26 crossings in all coordinates changed their barriers by about 20% of their mean, and lowered 5 by over 0.1 eV. In a small cell, VASP's HSE06 repeated 172 sums of the two relaxation energies to 0.3% of their mean in the wider gaps, and to 0.5% in the narrower. In one more it ended in another electronic state, and was 55% higher. A barrier that rests on an extended curve is rough. Searching 61 defects again, with three times the random moves, found a lower state at 7 of their 183 stable charges (4%).", "definitions": "Q is the mass-weighted distance along the straight line from the higher charge's minimum (x = 0) to the lower's (x = 1). A charge's relaxation energy is its energy at the other's structure above its own minimum. Its phonon energy is from the cell's curvature along Q about that minimum, and its Huang–Rhys factor counts the phonons in its relaxation. A barrier on the curves is the least classical energy at which the two states meet, with the carrier at its band's edge. Tunnelling or a crossing off the line can make a real activation energy far lower, and a repulsive centre's field adds to it. Marcus's is (released − λ)²/4λ, for the mean relaxation energy λ, where the two are within twofold. A capture is inverted if it releases more than the final charge's relaxation energy. Light's energies are vertical ones, between the level and that band's edge. They're given where they lie in the gap and both charges keep the carrier on the defect, and don't show that it glows. A width is at half height, for a Gaussian. It takes one vibration along the line for all those in the cell, and so is narrower than they would give wherever soft and stiff ones both take part. A cross-section is for direct capture by many phonons alone, into one final structure, and is the coefficient over √(3kT/m), with the density-of-states mass. It leaves out capture through excited or hydrogen-like states, other vibrations, Auger capture and light, so a real one can be far larger. The carrier is taken to be in its band, though many oxides trap holes by themselves. A host's atom between the sites, with an empty site beside it, has sometimes just swung aside by about 1 Å, with its bonds whole. A small v is a vacancy.", "notes_with_values_in_HSE06_unless_they_name_another_method": ["Some of these results are doubtful; see the notes after them."], "band_gap_eV": {"HSE06": 8.11, "DD-r²SCAN": 10.15, "HISS": 9.45, "r²SCAN": 7.15}, "level_above_valence_band_eV": {"HSE06": 0.28, "DD-r²SCAN": 1.22, "HISS": 0.68, "r²SCAN": -0.18}, "distance_between_the_minima_u½Å": {"HSE06": 1.65, "DD-r²SCAN": 1.67, "HISS": 1.69, "r²SCAN": 1.77}, "longest_move_of_an_atom_Å": {"HSE06": 0.16, "DD-r²SCAN": 0.15, "HISS": 0.16, "r²SCAN": 0.16}, "part_of_each_relaxation_energy_from_ions_beyond_the_cell_eV": 0.39, "states": [{"charge": 2, "net_spin_μB": 2, "structure_in_HSE06": "One Ca lies 0.44 Å from a 6-fold site of Al, with 7 O at 2.09 to 2.86 Å. One Zn lies 0.82 Å from a 6-fold site of Al, with 4 O at 1.85 to 2.26 Å. Those two atoms are 3.64 Å apart. Of the host's other atoms, these have drawn together: O–O from 2.53 to 1.47 Å.", "relaxation_is_a_rough_one_from_an_extended_curve_in": "HSE06, DD-r²SCAN, HISS and r²SCAN", "relaxation_energy_eV": {"HSE06": 1.32, "DD-r²SCAN": 1.5, "HISS": 1.49, "r²SCAN": 0.6}, "phonon_energy_meV": {"HSE06": 54, "DD-r²SCAN": 59, "HISS": 59, "r²SCAN": 33}, "Huang_Rhys_factor": {"HSE06": 21.0, "DD-r²SCAN": 22.0, "HISS": 22.0, "r²SCAN": 10.0}}, {"charge": 1, "net_spin_μB": 1, "structure_in_HSE06": "One Ca lies 0.48 Å from a 6-fold site of Al, with 7 O at 2.10 to 2.89 Å. One Zn lies 0.82 Å from a 6-fold site of Al, with 4 O at 1.85 to 2.23 Å. Those two atoms are 3.59 Å apart. Of the host's other atoms, these have drawn together: O–O from 2.53 to 1.47 Å.", "relaxation_energy_eV": {"HSE06": 1.67, "DD-r²SCAN": 1.85, "HISS": 1.88, "r²SCAN": 1.02}, "phonon_energy_meV": {"HSE06": 64, "DD-r²SCAN": 67, "HISS": 67, "r²SCAN": 47}, "Huang_Rhys_factor": {"HSE06": 24.0, "DD-r²SCAN": 25.0, "HISS": 26.0, "r²SCAN": 17.0}}], "electron_capture": {"reaction": "Ca_Al–Zn_Al(+2) + e⁻ → Ca_Al–Zn_Al(+1)", "centre": "attractive", "energy_released_eV": {"HSE06": 7.83, "DD-r²SCAN": 8.93, "HISS": 8.77, "r²SCAN": 7.33}, "barrier_rests_on_an_extended_curve_in": "HSE06, DD-r²SCAN, HISS and r²SCAN", "barrier_on_the_curves_eV": {"HSE06": "over 2.5", "DD-r²SCAN": "over 2.5", "HISS": "over 2.5", "r²SCAN": "over 2.5"}, "Marcus's_barrier_eV": {"HSE06": "over 2.5", "DD-r²SCAN": "over 2.5", "HISS": "over 2.5", "r²SCAN": "over 2.5"}, "emitted_light_eV": {"HSE06": 6.16, "DD-r²SCAN": 7.08, "HISS": 6.88, "r²SCAN": 6.31}, "its_width_at_0_K_eV": {"HSE06": 0.77, "DD-r²SCAN": 0.91, "HISS": 0.92, "r²SCAN": 0.6}, "doubts_on_the_cross_section": "In HSE06 the capture releases over three times its relaxation energy, where one vibration gives far too little, and other routes usually take over. An attractive centre often captures much faster through its hydrogen-like states.", "direct_multiphonon_cross_section_at_300_K_cm²": {"HSE06": "under 1e-24", "DD-r²SCAN": "under 1e-24", "HISS": "under 1e-24", "r²SCAN": "under 1e-24"}, "in_HSE06": {"coupling_eV_per_u½Å": 0.011, "coupling_taken_at": "Ca_Al–Zn_Al(+2)", "Sommerfeld_factor_at_300_K": 20.0}}, "hole_capture": {"reaction": "Ca_Al–Zn_Al(+1) + h⁺ → Ca_Al–Zn_Al(+2)", "centre": "repulsive", "energy_released_eV": {"HSE06": 0.28, "DD-r²SCAN": 1.22, "HISS": 0.68, "r²SCAN": -0.18}, "barrier_rests_on_an_extended_curve_in": "HSE06 and DD-r²SCAN", "barrier_on_the_curves_eV": {"DD-r²SCAN": 0.02}, "Marcus's_barrier_eV": {"HSE06": 0.25, "DD-r²SCAN": 0.03, "HISS": 0.15, "r²SCAN": 0.3}, "absorbed_light_that_frees_the_carrier_eV": {"HSE06": 1.95, "DD-r²SCAN": 3.07, "HISS": 2.56, "r²SCAN": 0.84}, "direct_multiphonon_cross_section_at_300_K_cm²": {"HSE06": 2.4e-21, "DD-r²SCAN": 2.1e-18, "HISS": 7.3e-20, "r²SCAN": 7.3e-23}, "its_range_among_the_hybrids_in_decades": 2.9, "in_HSE06": {"coupling_eV_per_u½Å": 0.02, "coupling_taken_at": "Ca_Al–Zn_Al(+2)", "Sommerfeld_factor_at_300_K": 0.0013, "coefficient_at_300_K_cm³_per_s": 1.9e-14, "cross_section_cm²": {"150 K": 6.9e-23, "450 K": 2.4e-20}, "its_activation_energy_near_300_K_eV": 0.15}}, "agreement_between_methods": {"the_level_lies": {"in the gap's lower half": "HSE06, DD-r²SCAN and HISS", "outside the gap": "r²SCAN"}, "the_lower_barrier_on_the_curves_is": {"the hole's": "HSE06, DD-r²SCAN, HISS and r²SCAN"}, "the_electron's_capture_is": {"inverted": "HSE06, DD-r²SCAN, HISS and r²SCAN"}, "the_hole's_capture_is": {"not inverted": "HSE06, DD-r²SCAN, HISS and r²SCAN"}, "range_of_λ_among_the_hybrids_as_percent_of_its_mean": 12}, "atoms_in_HSE06": {"orbital_that_takes_the_carrier": "By Löwdin's projections at x = 0.5 and one k-point, which can make like atoms differ, it has 43% on O5 (mostly p) and 30% on O12 (mostly p), and 11% on the half of the atoms that is furthest from the defect.", "bonds_and_near_distances_that_change_most_Å_from_+2_to_+1": ["O5–O12 2.14 → 2.39", "Al4–O12 1.973 → 1.813", "Al2–O12 2.073 → 1.970", "O5–Ca1 2.196 → 2.099", "Al1–O6 2.104 → 2.189", "Al2–O10 1.837 → 1.919", "Al3–O5 1.872 → 1.795"], "columns": "atom | place at x = 0, in Å from the defect's middle | move to x = 1, in Å | moments at x = 0 and 1, in μB | Bader charges likewise", "nearest_atoms": ["Ca1 | -0.04 -1.27 -1.30 | 0.02 0.05 0.02 | 0.03 0.00 | 1.58 1.57", "Zn1 | 0.04 1.27 1.30 | -0.01 -0.01 0.00 | 0.01 0.01 | 1.36 1.35", "O1 | 0.89 2.92 1.32 | 0.00 -0.01 0.00 | 0.01 0.01 | -1.60 -1.61", "O2 | 1.10 -0.26 1.28 | 0.00 -0.01 -0.01 | 0.01 0.01 | -1.61 -1.61", "O3 | -1.82 1.20 1.42 | -0.01 0.00 0.00 | 0.00 0.00 | -1.61 -1.62", "O4 | 1.97 -1.60 -0.81 | 0.02 0.00 0.00 | 0.00 0.00 | -1.67 -1.67", "O5 | -1.09 -3.14 -0.82 | 0.11 0.11 0.00 | 0.46 0.00 | -1.29 -1.67", "O6 | -0.73 0.84 -0.77 | 0.04 0.06 0.00 | 0.01 0.02 | -0.87 -0.86", "O7 | -1.47 -1.44 -3.08 | 0.01 0.00 0.01 | 0.00 0.00 | -1.69 -1.69", "O8 | 0.80 -0.11 -3.10 | 0.01 0.01 -0.02 | 0.01 0.01 | -1.68 -1.68", "O9 | 0.81 -2.74 -3.04 | 0.02 0.01 -0.02 | 0.01 0.00 | -1.69 -1.69", "O10 | -1.49 -1.27 1.17 | -0.04 0.00 0.02 | 0.00 0.00 | -1.72 -1.72", "O11 | 1.72 1.22 -1.07 | 0.02 -0.01 -0.01 | 0.72 0.72 | -1.05 -1.06", "Al1 | -2.47 0.03 0.10 | -0.02 -0.03 0.02 | 0.00 0.00 | 2.58 2.58", "Al2 | -2.34 -2.78 0.55 | 0.01 -0.08 -0.10 | 0.01 0.00 | 2.58 2.59", "Al3 | 0.08 -4.31 0.04 | -0.02 0.07 -0.05 | 0.01 0.00 | 2.59 2.59", "O12 | -3.01 -4.08 -0.91 | -0.10 -0.01 0.05 | 0.39 0.00 | -1.38 -1.72", "Al4 | -4.74 -4.18 0.05 | 0.02 -0.01 -0.05 | 0.02 0.00 | 2.59 2.59"]}, "curves_in_HSE06": {"columns": "x | Q in u½Å | the cell's energy in eV above its own minimum, of Ca_Al–Zn_Al(+2) | of Ca_Al–Zn_Al(+1). Brackets mark a point that the curve leaves out, as one charge's electrons are changing their state there or before it, and a dash one that wasn't obtained.", "points": ["-1.55 | -2.56 | 2.614 | –", "-1.15 | -1.91 | 1.411 | –", "-0.77 | -1.27 | 0.611 | –", "-0.40 | -0.66 | 0.156 | (1.835)", "0.00 | 0.00 | 0.000 | 1.275", "0.25 | 0.41 | 0.057 | 0.731", "0.50 | 0.83 | 0.214 | 0.327", "0.75 | 1.24 | (0.414) | 0.082", "1.00 | 1.65 | (0.537) | 0.000", "1.33 | 2.19 | (0.708) | 0.144", "1.67 | 2.75 | (1.172) | 0.607", "2.01 | 3.32 | (1.967) | 1.409", "2.35 | 3.89 | (3.157) | 2.612"]}, "host_crystal": {"primitive_cell_Å": ["-4.7596 0.0000 0.0000", "2.3798 -4.1219 0.0000", "-2.3798 1.3740 4.3321"], "supercell_matrix": [[-2, -3, -1], [0, 2, -1], [3, 0, -1]], "nearest_image_Å": 12.7, "means_over_directions_in_r²SCAN": {"optical_permittivity": 3.1, "static_permittivity": 10.1, "mean_longitudinal_optical_phonon_meV": 108}, "masses_of_one_band_and_valley_in_HSE06": {"electron": {"density_of_states": 0.38, "harmonic_mean": 0.38}, "hole": {"density_of_states": 2.1, "harmonic_mean": 0.9}}}, "notes_on_the_results": {"notes_with_values_in_HSE06_unless_they_name_another_method": ["The search for starts, in HSE06 or r²SCAN, met a state well under its own lowest Ca_Al–Zn_Al(+2), at this charge or another, in which the host had rearranged further or another defect had formed. That state wasn't taken as a start.", "In r²SCAN the search's lowest Ca_Al–Zn_Al(+2) had a net spin of 4 μB, but that method's values here are at HSE06's spin.", "The search for starts, in HSE06 or r²SCAN, met a state well under its own lowest Ca_Al–Zn_Al(+1), at this charge or another, in which the host had rearranged further or another defect had formed. That state wasn't taken as a start.", "In r²SCAN the search's lowest Ca_Al–Zn_Al(+1) had a net spin of 3 μB, but that method's values here are at HSE06's spin.", "In r²SCAN the level lies outside the gap, so one of the two charges would give up its carrier to a band."]}, "run_times": ["HSE06 relaxation and search for lower electronic states in our DFT code, 3 runs (190 atoms): 25 to 45 s each on one H100.", "HSE06 in our DFT code: both charges' relaxations, the points of both curves, and the searches for lower electronic states (190 atoms): 200 s on one H100.", "HSE06 relaxation of the perfect supercell, and band edges in the primitive cell, in our DFT code (190 atoms): 22 s on one H200.", "HSE06 electron–phonon couplings with the band edges in our DFT code (190 atoms): 138 s on one H100.", "DD-r²SCAN in our DFT code: both charges' relaxations, the points of both curves, and the searches for lower electronic states (190 atoms): 343 s on one H100.", "DD-r²SCAN relaxation of the perfect supercell, and band edges in the primitive cell, in our DFT code (190 atoms): 14 s on one H200.", "HISS in our DFT code: both charges' relaxations, the points of both curves, and the searches for lower electronic states (190 atoms): 278 s on one H100.", "HISS relaxation of the perfect supercell, and band edges in the primitive cell, in our DFT code (190 atoms): 28 s on one H200.", "r²SCAN in our DFT code: both charges' relaxations, the points of both curves, and the searches for lower electronic states (190 atoms): 1,036 s on 32 vCPUs (AMD EPYC 9755).", "r²SCAN relaxation of the perfect supercell, and band edges in the primitive cell, in our DFT code (190 atoms): 12 s on 32 vCPUs (AMD EPYC)."]}